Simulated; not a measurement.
{"material": "amorphous SiO₂/largely crystalline HfO₂ with an oxide layer of 50% Al and 50% Dy, at 3.6×10¹⁴ cations/cm²", "family": "thinner and thicker dipole layers between amorphous silica and largely crystalline hafnia", "design": {"dopant": "Al", "codopant": "Dy", "share": 50, "cations": 4}, "added_cations_1e14_per_cm2": {"Al": 1.81, "Dy": 1.81}, "method": "Learned potentials made this structure. NEP89 quenched the two films, and PET-MAD relaxed them, and then, with every mass set to 25 u, melted the middle of the stack at 5000 K, held it at 3200 K for 4.5 ps, cooled it to 1400 K in 9 ps and then to 100 K, and relaxed it. r²SCAN in our DFT code at 500 eV (PAW, Γ point, dipole correction) then relaxed it for up to 12 steps, towards 0.12 eV/Å. Atoms tagged 0 stayed where the potentials put them, and those tagged 2 moved as one body. The undoped stacks' and crystalline oxides' values were calculated beforehand in our DFT code, with the same PAW files. A threshold shift is the vacuum step of a blank, which is the same stack with a layer of HfO₂, less this stack's. The learned potential is poor for open 4f shells, so it melted Y in place of Dy, and only the DFT relaxation tells the two apart. There Dy is trivalent, with its 4f electrons held in the core, so their levels are left out of the gap. The blank's layer has as many cations as this one. What HSE06 adds to the blank is taken from a blank with eight. No cell was tested for whether bonds still join the silica to the hafnia.", "check_against_measurements": "At this dose the method failed its check. With La, Al and Y, mean shifts from the blank were 0.165 V off, where predicting no shift gives 0.166, though the three came out in the measured order. From the stack with no layer, which wasn't the check's zero, they were 0.05 V off. The measured values were interpolated or scaled from other doses, and the other elements and quantities are unchecked at this one. Measured with Al alone, in other stacks: +40 mV for each 10¹⁴/cm² (Suarez-Segovia et al., IEEE Electron Device Letters), and +0.12 V for 0.56 nm of its oxide (Zheng et al., IEEE Transactions on Electron Devices, 2022). Measured with Dy alone, in other stacks: about −0.25 V from a 1 nm cap, of which an unknown share reached the interface (Van Elshocht et al., Journal of Vacuum Science and Technology B 27, 209, 2009).", "limits": "There is no silicon channel, gate metal or fixed charge, and the layer was put at the interface by hand. The potentials have no explicit long-range electrostatics. PET-MAD's energies favour large dipoles more than r²SCAN's do, so it probably exaggerates differences between layers. The slab's free faces can set its gap. The melt's height is fixed by an assumed volume for each oxide, which the added thickness mostly repeats.", "note": "This is one small glass. Its step scatters from glass to glass by 0.6 to 1.2 V, depending on the layer, so only the mean of many is a prediction. A state's shares are as our DFT code divides it among the atoms, and another division would give other shares.", "caution": "Some of these results are doubtful; see the notes after them.", "zero_of_the_shifts": "The blank only adds HfO₂ to HfO₂, which should shift nothing, yet its vacuum step lies 0.21 ± 0.05 V from that of the stack with no layer, for an unknown cause. So the zero of these shifts is unsure by about that much, and those from the blank were mostly more negative than the measured ones. This layer's mean shift is negative from the blank and positive from the stack with no layer, so the calculation doesn't show which way it moves a threshold.", "threshold_shift_of_all_cells_V": {"mean": -0.112, "standard_error": 0.088, "cells": 124, "mean_from_the_stack_with_no_layer": 0.103}, "r2SCAN": {"vacuum_step_hafnia_less_silica_eV": -1.371, "slab_gap_eV": 4.064, "highest_filled_state_shares": {"Si": 0.0, "O": 0.96, "Hf": 0.04, "Dy": 0.0, "Al": 0.0}, "lowest_empty_state_shares": {"Si": 0.01, "O": 0.46, "Hf": 0.53, "Dy": 0.0, "Al": 0.0}, "threshold_shift_V": 0.033, "largest_force_left_eV_per_angstrom": 0.11, "dopants": {"Al": {"effective_coordination_number": 4.3, "oxygen_bond_angstrom": 1.798, "share_of_its_oxygens_on_Si": 0.62, "share_of_its_oxygens_on_Hf": 0.38}, "Dy": {"effective_coordination_number": 4.5, "oxygen_bond_angstrom": 2.176, "share_of_its_oxygens_on_Si": 0.9, "share_of_its_oxygens_on_Hf": 0.3}}, "Si_O_Si_bridges": 39, "oxygens_on_one_Si": 17, "O_O_bonds": 0}, "structure_from_the_learned_potentials": {"cell_angstrom": [10.5, 10.5, 28.0], "elements": "Si O O O O Si Si O O O Si O Si O O Si Si O Si Si O O O O O O O Si O O Si O O O O O O O Si O Si Si O O Si O Si O O O O Si O O O O Si O O O Si O O Si O O Si O O Si Si Si O O O O Hf O O Hf Hf O O O O O Hf O O O O O Hf O O O Hf O O O O O O Hf O O Hf Hf Hf O O O O O Hf O O Hf Hf Hf O O Hf O O Hf O O O O Hf Hf O O Hf O Hf O Hf Hf O Hf Hf O O O O Dy O Al O O Al Dy", "tags": "1111101001001000110101010100110100111100100110101001001000011110010110111121112112111211121211222122111121221212211111122222212121221122221222221111111111", "positions_angstrom": [[6.445, 3.425, 11.91], [6.79, 7.754, 12.445], [1.904, 8.665, 11.884], [9.036, 9.358, 16.882], [9.988, 3.68, 9.796], [1.683, 9.349, 6.086], [9.223, 6.812, 9.795], [3.358, 4.165, 8.682], [4.925, 0.256, 5.843], [8.448, 8.101, 10.439], [9.61, 0.079, 6.27], [5.833, 0.377, 8.31], [3.928, 1.766, 11.515], [0.012, 7.313, 8.962], [5.95, 8.423, 5.514], [5.747, 9.278, 8.58], [8.906, 2.49, 10.027], [2.91, 9.343, 14.264], [7.364, 8.308, 6.358], [6.519, 0.724, 12.732], [2.105, 6.207, 7.929], [1.61, 5.101, 10.405], [8.967, 1.576, 6.092], [7.168, 6.34, 14.71], [4.511, 8.769, 7.635], [5.857, 8.701, 10.147], [7.072, 8.589, 7.941], [4.584, 9.181, 6.041], [9.57, 1.251, 10.755], [5.669, 1.821, 11.699], [1.116, 0.447, 8.391], [0.617, 4.948, 14.892], [8.209, 4.13, 6.782], [3.106, 8.949, 5.363], [0.429, 3.691, 12.316], [10.4, 7.55, 15.589], [7.884, 3.074, 11.229], [7.251, 10.216, 11.714], [8.014, 2.541, 7.014], [8.266, 6.064, 8.683], [6.93, 7.826, 14.157], [0.682, 6.831, 7.558], [0.907, 7.991, 6.479], [1.21, 0.536, 12.689], [7.179, 8.719, 11.176], [1.533, 2.036, 8.376], [9.541, 8.937, 15.39], [8.243, 2.182, 8.586], [1.738, 6.999, 13.897], [2.145, 10.183, 7.398], [6.48, 2.259, 6.606], [1.936, 10.228, 11.454], [10.131, 0.107, 7.828], [10.202, 5.732, 6.902], [7.743, 1.309, 13.609], [7.892, 6.78, 6.189], [8.597, 5.654, 7.133], [3.987, 2.076, 7.416], [8.492, 9.428, 5.951], [9.686, 5.876, 11.041], [1.065, 6.456, 15.244], [3.718, 6.538, 9.821], [5.63, 4.489, 11.111], [5.31, 1.259, 7.047], [0.48, 10.253, 5.392], [3.704, 2.023, 9.966], [3.064, 2.584, 8.614], [1.403, 10.421, 9.932], [4.065, 7.399, 12.846], [2.675, 5.5, 9.249], [2.689, 8.061, 13.179], [0.199, 4.565, 10.962], [4.322, 2.498, 17.664], [1.807, 3.332, 17.038], [1.902, 9.32, 20.823], [9.172, 5.497, 16.972], [2.747, 1.525, 16.952], [3.175, 7.907, 18.593], [8.901, 9.32, 20.822], [5.477, 0.469, 18.028], [9.275, 6.744, 18.506], [3.653, 8.994, 22.636], [4.404, 0.283, 16.289], [0.178, 2.48, 14.746], [7.034, 1.142, 16.759], [1.898, 1.347, 20.622], [10.256, 3.628, 16.35], [7.215, 6.392, 18.407], [7.219, 0.129, 19.07], [5.401, 4.068, 20.822], [3.411, 0.18, 18.774], [8.902, 4.072, 20.825], [7.154, 5.391, 16.398], [5.673, 8.487, 14.848], [3.651, 1.301, 22.576], [0.15, 6.553, 22.587], [3.653, 10.433, 21.105], [8.289, 3.689, 15.573], [7.152, 6.552, 22.581], [1.903, 4.072, 20.82], [0.482, 7.828, 18.42], [5.867, 3.841, 16.253], [1.669, 10.262, 16.606], [5.168, 7.232, 18.508], [0.154, 3.742, 22.635], [5.626, 8.976, 17.921], [5.401, 7.847, 22.212], [0.151, 10.435, 21.106], [6.871, 2.444, 15.214], [7.15, 3.742, 22.637], [2.514, 1.562, 14.912], [0.151, 8.995, 22.635], [8.899, 1.348, 20.625], [3.649, 5.284, 18.856], [1.956, 3.358, 13.966], [5.373, 0.422, 13.767], [0.14, 5.343, 19.016], [8.885, 0.514, 18.067], [3.962, 4.379, 16.844], [8.901, 7.848, 22.213], [8.903, 6.599, 20.628], [3.653, 6.552, 22.584], [5.401, 2.596, 22.211], [5.399, 1.347, 20.626], [0.151, 1.302, 22.578], [1.916, 6.284, 18.534], [7.15, 8.993, 22.636], [6.386, 3.509, 13.492], [5.399, 6.595, 20.628], [0.134, 10.438, 19.003], [8.902, 2.596, 22.211], [1.901, 7.849, 22.216], [3.36, 4.253, 14.989], [5.158, 6.116, 16.863], [0.152, 5.187, 21.113], [5.402, 9.318, 20.82], [3.652, 5.185, 21.111], [7.152, 1.301, 22.583], [1.79, 9.45, 18.407], [7.152, 5.184, 21.11], [1.9, 6.599, 20.631], [1.902, 2.597, 22.208], [7.153, 10.435, 21.109], [3.651, 3.743, 22.636], [3.506, 0.204, 11.634], [9.614, 2.227, 17.555], [2.051, 6.27, 16.542], [9.809, 1.648, 12.846], [8.284, 8.677, 14.385], [1.563, 0.074, 14.604], [3.225, 2.802, 12.478], [10.376, 10.083, 14.621], [4.586, 9.813, 14.863], [5.09, 6.508, 11.291]]}, "structure_after_r2SCAN": {"cell_angstrom": [10.5, 10.5, 28.0], "elements": "Si O O O O Si Si O O O Si O Si O O Si Si O Si Si O O O O O O O Si O O Si O O O O O O O Si O Si Si O O Si O Si O O O O Si O O O O Si O O O Si O O Si O O Si O O Si Si Si O O O O Hf O O Hf Hf O O O O O Hf O O O O O Hf O O O Hf O O O O O O Hf O O Hf Hf Hf O O O O O Hf O O Hf Hf Hf O O Hf O O Hf O O O O Hf Hf O O Hf O Hf O Hf Hf O Hf Hf O O O O Dy O Al O O Al Dy", "tags": "1111101001001000110101010100110100111100100110101001001000011110010110111121112112111211121211222122111121221212211111122222212121221122221222221111111111", "positions_angstrom": [[6.44, 3.346, 11.787], [6.674, 7.686, 12.365], [1.952, 8.59, 11.768], [8.832, 9.451, 16.676], [9.969, 3.682, 9.749], [1.683, 9.349, 6.086], [9.219, 6.81, 9.79], [3.358, 4.165, 8.682], [4.925, 0.256, 5.843], [8.426, 8.083, 10.448], [9.61, 0.079, 6.27], [5.833, 0.377, 8.31], [3.899, 1.722, 11.496], [0.012, 7.313, 8.962], [5.95, 8.423, 5.514], [5.747, 9.278, 8.58], [8.945, 2.451, 9.998], [2.839, 9.279, 14.167], [7.364, 8.308, 6.358], [6.455, 0.694, 12.709], [2.105, 6.207, 7.929], [1.595, 5.096, 10.391], [8.967, 1.576, 6.092], [6.981, 6.325, 14.621], [4.511, 8.769, 7.635], [5.818, 8.696, 10.126], [7.072, 8.589, 7.941], [4.584, 9.181, 6.041], [9.633, 1.196, 10.66], [5.644, 1.755, 11.623], [1.116, 0.447, 8.391], [0.36, 4.961, 14.757], [8.209, 4.13, 6.782], [3.106, 8.949, 5.363], [0.388, 3.627, 12.234], [10.216, 7.572, 15.487], [7.92, 2.952, 11.237], [7.211, 10.154, 11.743], [8.014, 2.541, 7.014], [8.266, 6.064, 8.683], [6.8, 7.808, 14.057], [0.682, 6.831, 7.558], [0.907, 7.991, 6.479], [1.19, 0.451, 12.616], [7.124, 8.676, 11.142], [1.533, 2.036, 8.376], [9.387, 8.958, 15.233], [8.243, 2.182, 8.586], [1.522, 7.013, 13.771], [2.145, 10.183, 7.398], [6.48, 2.259, 6.606], [1.956, 10.164, 11.402], [10.131, 0.107, 7.828], [10.202, 5.732, 6.902], [7.658, 1.292, 13.595], [7.892, 6.78, 6.189], [8.597, 5.654, 7.133], [3.987, 2.076, 7.416], [8.492, 9.428, 5.951], [9.67, 5.862, 11.033], [0.844, 6.451, 15.103], [3.719, 6.533, 9.835], [5.688, 4.381, 10.894], [5.31, 1.259, 7.047], [0.48, 10.253, 5.392], [3.68, 1.993, 9.956], [3.064, 2.584, 8.614], [1.424, 10.384, 9.897], [3.962, 7.178, 12.889], [2.675, 5.5, 9.249], [2.624, 7.964, 13.112], [0.178, 4.553, 10.92], [4.057, 2.496, 17.539], [1.589, 3.35, 16.852], [1.603, 9.295, 20.658], [8.906, 5.512, 16.808], [2.492, 1.515, 16.871], [2.888, 7.877, 18.453], [8.602, 9.295, 20.657], [5.211, 0.466, 17.938], [8.994, 6.71, 18.357], [3.353, 8.969, 22.471], [4.176, 0.293, 16.189], [-0.038, 2.479, 14.624], [6.791, 1.168, 16.692], [1.599, 1.322, 20.457], [9.993, 3.635, 16.186], [6.926, 6.332, 18.263], [6.953, 0.07, 18.921], [5.102, 4.043, 20.657], [3.121, 0.16, 18.648], [8.603, 4.047, 20.66], [6.877, 5.347, 16.284], [5.577, 8.542, 14.726], [3.352, 1.276, 22.411], [-0.149, 6.528, 22.422], [3.354, 10.408, 20.94], [8.008, 3.632, 15.525], [6.853, 6.527, 22.416], [1.604, 4.047, 20.655], [0.192, 7.798, 18.264], [5.557, 3.823, 16.071], [1.472, 10.193, 16.444], [4.88, 7.209, 18.347], [-0.145, 3.717, 22.47], [5.328, 8.958, 17.782], [5.102, 7.822, 22.047], [-0.149, 10.41, 20.941], [6.586, 2.41, 15.105], [6.851, 3.717, 22.472], [2.31, 1.538, 14.828], [-0.148, 8.97, 22.47], [8.6, 1.323, 20.46], [3.368, 5.268, 18.698], [1.783, 3.318, 13.858], [5.283, 0.514, 13.766], [-0.146, 5.306, 18.852], [8.615, 0.546, 17.92], [3.673, 4.398, 16.664], [8.602, 7.823, 22.048], [8.604, 6.574, 20.463], [3.354, 6.527, 22.419], [5.102, 2.571, 22.046], [5.1, 1.322, 20.46], [-0.148, 1.277, 22.413], [1.63, 6.25, 18.38], [6.85, 8.968, 22.471], [6.28, 3.514, 13.354], [5.1, 6.57, 20.463], [-0.142, 10.414, 18.841], [8.602, 2.572, 22.046], [1.601, 7.824, 22.051], [3.13, 4.348, 14.798], [4.89, 6.119, 16.691], [-0.147, 5.162, 20.948], [5.103, 9.293, 20.655], [3.353, 5.16, 20.946], [6.853, 1.276, 22.418], [1.504, 9.407, 18.255], [6.853, 5.159, 20.945], [1.601, 6.574, 20.466], [1.602, 2.572, 22.043], [6.854, 10.41, 20.944], [3.352, 3.718, 22.471], [3.522, 0.148, 11.606], [9.422, 2.231, 17.437], [1.835, 6.25, 16.397], [9.718, 1.481, 12.788], [8.163, 8.651, 14.211], [1.465, -0.01, 14.507], [3.179, 2.74, 12.459], [10.243, 10.072, 14.43], [4.462, 9.832, 14.787], [5.059, 6.355, 11.325]]}, "notes_on_the_results": {"known_limit": "Where our DFT code holds a lanthanide's 4f shell in the core, it uses pslibrary's PAW files with an added f projector. That projector was set by agreement with VASP, so a repeat in VASP isn't wholly independent. "}, "run_times": ["melt and quench of 2 cells with the learned potential PET-MAD, 64 runs (154 atoms): 1,965 to 4,939 s each on 4 vCPUs (AMD EPYC, Intel Xeon).", "r²SCAN relaxation in our DFT code, 126 runs (154 atoms): 100 to 594 s each on 16 vCPUs (AMD EPYC, Intel Xeon).", "HSE06 single point in our DFT code, 4 runs (154 atoms): 413 to 609 s each on 16 vCPUs (AMD EPYC)."]}